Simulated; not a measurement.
{"formula": "YSbS3", "space_group": "P2_1/m", "property": "point defect", "of": {"defect": "Zr on Y's site"}, "method": {"name": "r²SCAN+rVV10 supercell at one k-point, searched from several starting structures in PBEsol, corrected for its size, and set against HSE06's band edges", "program": "VASP 6.6.1, with our DFT code for the band edges and the permittivity, and pydefect 0.10.1 for the correction"}, "notes": ["Charges from +1 to −1 were calculated, in a supercell of 50 atoms whose images lie 11.0 Å apart. There, at one mean-value k-point, away from Γ, VASP relaxed eleven defect structures with PBEsol, and then, with r²SCAN+rVV10, the best at each charge that the defect held. A relaxation stops, often at its first step in the second functional, once it is predicted to gain under 4 meV more in the first or 8 meV in the second, and that gain is counted. One that runs out of steps may have up to 50 meV left. The size correction (after Kumagai and Oba) uses a static permittivity of 14 to 41 by axis.", "Only the nearest neighbours are listed, so longer bonds may be left out.", "The remaining notes are on the crystal's structure and ground state.", "Without spin–orbit coupling, a narrow gap in r²SCAN+rVV10 of a compound of Sb, Te, Hg or Tl can be too wide as well as too narrow."], "caution": "Some of these results are doubtful; see the notes after them.", "values": {"host_band_gap_eV": 1.38, "stable_charges": [1, 0], "transition_levels": [{"charges": "+1/0", "above_valence_band_eV": 1.36, "below_conduction_band_eV": 0.02, "kind": "shallow donor"}], "formation_energy_with_fermi_level_at_valence_band_top_eV": {"+1": -0.1, "0": 1.26, "-1": 2.71}, "formation_energy_with_fermi_level_in_mid_gap_eV": 0.59, "growth_for_these_energies": {"favours_the_defect": "most", "chemical_potentials_from_elements_at_0_K_eV": {"Zr": -4.55, "Y": -5.27}, "in_equilibrium_with": ["the phases into which the crystal would decompose, in its place", "elemental Sb", "solid Sb₂S₃ from the Materials Project", "solid Y₂S₃ from the Materials Project", "solid Y₂ZrS₅ from the Materials Project"]}}, "structure": {"cell": {"a": 7.529, "b": 3.992, "c": 7.664, "beta": 94.54}, "sites": [["Y", "2e", 0.0853, 0.25, 0.241], ["Sb", "2e", 0.4096, 0.25, 0.8234], ["S", "2e", 0.1298, 0.25, 0.6258], ["S", "2e", 0.462, 0.25, 0.3345], ["S", "2e", 0.8115, 0.25, 0.9727]], "relaxed_in": "r²SCAN+rVV10", "starting_structure": "a calculated one from the Alexandria database"}, "ground_state": {"method": "r²SCAN+rVV10", "program": "our DFT code", "energy_above_hull_meV_per_atom": 32, "magnetic_order": "none"}, "notes_on_the_results": {"notes": ["Aligned by the mean electrostatic potential, HSE06's valence-band top lies 0.24 eV below r²SCAN+rVV10's, and its conduction-band bottom 0.18 eV above r²SCAN+rVV10's, whose gap is 0.96 eV with the supercell's settings. These values leave out spin–orbit coupling, which narrows the ground state's gap by 0.02 eV. Unless it is said below, a deep level stays put while those edges move, so its depth changes by that edge's shift.", "The level (+1/0) is shallow: no deeper state of its electron was found by a search that began in PBEsol, and a hydrogen-like model with a calculated band mass of 0.8 free-electron masses binds it by roughly 0.018 eV. No negative state was found to be stable in the gap (though the crossing (+1/−1) lies only 0.02 eV inside the conduction band).", "At a charge of +1, it has 7 S at 2.57 to 2.84 Å, where Y had 7 S at 2.73 to 2.94 Å.", "At a charge of −1 it or the atoms near it can rearrange, but the best such structure that was found misses being stable by 0.07 eV where it comes nearest: it has 7 S at 2.55 to 2.96 Å, where Y had 7 S at 2.73 to 2.94 Å, and 2 Sb atoms have moved 0.6 to 0.8 Å away from the defect's site.", "These energies put the crystal 32 meV per atom above its competing phases of other formulas, so it is taken as level with them, which narrows the chemical potentials' range or fixes them.", "Where Zr has a partly filled d or f shell, its levels are less sure, since r²SCAN misplaces such a shell. At a charge of −1 the extra electrons spread widely from each of the search's usual starting structures that settled in PBEsol, whose conduction band lies too low. So four distorted starting structures were relaxed again at a k-point where that band lies 0.19 eV higher. The lowest structure that kept those electrons localised was relaxed in r²SCAN+rVV10 at the usual k-point, and kept them there too.", "With the Fermi level less than 0.10 eV above the valence-band top its energy is below zero, so it would form until it had pushed the Fermi level back.", "The remaining notes are on the crystal's structure and ground state.", "The crystal's relaxation moved far from the starting structure.", "The crystal's strongest bonds, judged by their lengths, formed layers before its relaxation, and now form a three-dimensional network."], "on_the_method": {"known_error": "Twenty donors' levels were 0.15 eV from measured ones on average, but the seven deeper than 0.1 eV were 0.4 off and the worst 1.4; formation energies were 0.5 eV off for Schottky and Frenkel pairs, nearly all in halides, and a like calculation of neutral oxygen vacancies was 0.8 eV off."}}, "run_times": {"this_property": ["Our DFT code, r²SCAN single point, 2 runs (10 atoms): 9 s (40 k-points) and 15 s (168 k-points) on 4 vCPUs (AMD EPYC).", "Our DFT code, r²SCAN single point with band energies (10 atoms, 40 k-points, bands at 93 k-points): 6 s on 16 vCPUs (AMD EPYC).", "Our DFT code, r²SCAN single point with band energies (10 atoms, 40 k-points, bands at 11 k-points): 7 s on 4 vCPUs (AMD EPYC).", "Our DFT code, HSE06 single point with band energies (10 atoms, 72 k-points, bands at 1 k-point): 77 s on 16 vCPUs (Intel Xeon).", "Our DFT code, r²SCAN single point with band energies (10 atoms, 96 k-points, bands at 4 k-points): 10 s on 4 vCPUs (Intel Xeon).", "Our DFT code, r²SCAN DFPT Γ-point phonons, permittivity and Born charges with their ground state (10 atoms, 90 k-points, further k-points of its own for the field's response): 66 s on 16 vCPUs (Intel Xeon).", "pydefect, finite-size charge corrections, 12 runs: 2 to 3 s each on 4 vCPUs (Intel Xeon), summing to 25 s.", "Its runs, timed or not, include those on the perfect crystal, and any on an element, but not those behind its hull of competing phases."]}}